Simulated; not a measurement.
{"formula": "SrLa3Ni2O8", "space_group": "Amm2", "property": "infrared spectrum", "method": {"name": "r²SCAN+U (U = 2.4 eV on Ni), from the harmonic vibrations at Γ and the Born charges, with those charges from Berry phases, and with the electronic permittivity in PBEsol+U (U = 6.2 eV on Ni)", "program": "dft", "known_error": "In our tests of r²SCAN on 200 measured infrared and Raman lines of 41 crystals, half of the frequencies were within 1.6% and nine in ten within 7%, soft ones worst, but no intensity was compared with a measurement; none of those tests was on a magnet."}, "notes": ["By symmetry, the optical modes are 3A2, seen in Raman spectra alone; and 12A1 + 12B1 + 12B2, seen in both Raman and infrared spectra.", "Only a few kinds of bond are examined in naming a mode's motion, so it may also stretch others.", "The lines are at their harmonic, transverse frequencies, and a negative one is imaginary. Stability away from Γ wasn't calculated. Intensities are areas, averaged over directions and for a mole of the formula as it's written. A relative one has the largest as 100, and is null where symmetry forbids the line. Brackets give the direction of the field that is absorbed. Only the main shares of the kinetic energy are given.", "The remaining notes are on the crystal's structure and ground state.", "In our tests on oxides of divalent Mn or Ni, the gap in r²SCAN with a U was mostly too narrow, by up to 1.8 eV.", "r²SCAN+U can choose the wrong magnetic order, or give one to a crystal that really has none."], "caution": "Some of these results are doubtful; see the notes after them.", "structure": {"cell": {"a": 5.407, "b": 5.395, "c": 12.693}, "sites": [["Sr", "2a", 0, 0, 0], ["La", "2a", 0, 0, 0.2788], ["La", "2b", 0.5, 0, 0.5038], ["La", "2b", 0.5, 0, 0.7817], ["Ni", "2a", 0, 0, 0.6381], ["Ni", "2b", 0.5, 0, 0.1363], ["O", "2a", 0, 0, 0.4677], ["O", "2a", 0, 0, 0.8055], ["O", "2b", 0.5, 0, 0.3199], ["O", "2b", 0.5, 0, 0.9667], ["O", "8f", 0.2581, 0.2473, 0.1441]], "relaxed_in": "r²SCAN+U (U = 2.4 eV on Ni)", "starting_structure": "a calculated one from the Alexandria database"}, "values": {"infrared_active_lines": 36, "strongest_line_cm-1": 253, "its_intensity_km_per_mol": 3826, "total_intensity_km_per_mol": 11071, "highest_polar_longitudinal_frequency_cm-1": 692, "lines": [{"frequency_cm-1": -24, "symmetry": "B1 (∥ a)", "relative_intensity": 1, "raman_active": true, "kinetic_energy": "O 66%, La 33%"}, {"frequency_cm-1": 85, "symmetry": "B2 (∥ b)", "relative_intensity": 4, "raman_active": true, "kinetic_energy": "La 74%, O 25%"}, {"frequency_cm-1": 90, "symmetry": "B2 (∥ b)", "relative_intensity": 1, "raman_active": true, "kinetic_energy": "La 77%, O 17%"}, {"frequency_cm-1": 91, "symmetry": "B1 (∥ a)", "relative_intensity": 0, "raman_active": true, "kinetic_energy": "La 84%"}, {"frequency_cm-1": 115, "symmetry": "B2 (∥ b)", "relative_intensity": 16, "raman_active": true, "kinetic_energy": "La 44%, O 32%, Sr 19%"}, {"frequency_cm-1": 118, "symmetry": "B1 (∥ a)", "relative_intensity": 19, "raman_active": true, "kinetic_energy": "La 49%, O 34%"}, {"frequency_cm-1": 132, "symmetry": "A1 (∥ c)", "relative_intensity": 0, "raman_active": true, "kinetic_energy": "La 81%, Sr 15%"}, {"frequency_cm-1": 147, "symmetry": "B1 (∥ a)", "relative_intensity": 9, "raman_active": true, "kinetic_energy": "Sr 67%, O 18%"}, {"frequency_cm-1": 149, "symmetry": "B2 (∥ b)", "relative_intensity": 18, "raman_active": true, "kinetic_energy": "Sr 60%, O 27%"}, {"frequency_cm-1": 151, "symmetry": "A2", "relative_intensity": null, "raman_active": true, "kinetic_energy": "O 100%"}, {"frequency_cm-1": 156, "symmetry": "B1 (∥ a)", "relative_intensity": 10, "raman_active": true, "kinetic_energy": "La 50%, O 40%"}, {"frequency_cm-1": 159, "symmetry": "A1 (∥ c)", "relative_intensity": 0, "raman_active": true, "kinetic_energy": "La 46%, Ni 44%"}, {"frequency_cm-1": 173, "symmetry": "A1 (∥ c)", "relative_intensity": 0, "raman_active": true, "kinetic_energy": "Sr 38%, Ni 35%, La 26%"}, {"frequency_cm-1": 195, "symmetry": "B2 (∥ b)", "relative_intensity": 0, "raman_active": true, "kinetic_energy": "O 70%"}, {"frequency_cm-1": 205, "symmetry": "A1 (∥ c)", "relative_intensity": 2, "raman_active": true, "kinetic_energy": "Ni 93%"}, {"frequency_cm-1": 219, "symmetry": "B2 (∥ b)", "relative_intensity": 0, "raman_active": true, "kinetic_energy": "O 69%, La 19%"}, {"frequency_cm-1": 224, "symmetry": "A1 (∥ c)", "relative_intensity": 0, "raman_active": true, "kinetic_energy": "La 74%, Sr 23%"}, {"frequency_cm-1": 228, "symmetry": "B1 (∥ a)", "relative_intensity": 3, "raman_active": true, "kinetic_energy": "O 64%, Ni 32%"}, {"frequency_cm-1": 236, "symmetry": "B1 (∥ a)", "relative_intensity": 0, "raman_active": true, "kinetic_energy": "O 96%"}, {"frequency_cm-1": 236, "symmetry": "B2 (∥ b)", "relative_intensity": 1, "raman_active": true, "kinetic_energy": "O 81%"}, {"frequency_cm-1": 247, "symmetry": "B2 (∥ b)", "relative_intensity": 1, "raman_active": true, "kinetic_energy": "O 93%"}, {"frequency_cm-1": 253, "symmetry": "A1 (∥ c)", "relative_intensity": 100, "raman_active": true, "kinetic_energy": "O 82%"}, {"frequency_cm-1": 273, "symmetry": "A2", "relative_intensity": null, "raman_active": true, "kinetic_energy": "O 100%"}, {"frequency_cm-1": 288, "symmetry": "B1 (∥ a)", "relative_intensity": 0, "raman_active": true, "kinetic_energy": "O 76%, Ni 19%"}, {"frequency_cm-1": 311, "symmetry": "B1 (∥ a)", "relative_intensity": 0, "raman_active": true, "kinetic_energy": "O 98%"}, {"frequency_cm-1": 334, "symmetry": "B2 (∥ b)", "relative_intensity": 2, "raman_active": true, "kinetic_energy": "O 95%"}, {"frequency_cm-1": 341, "symmetry": "B2 (∥ b)", "relative_intensity": 18, "raman_active": true, "kinetic_energy": "O 58%, Ni 40%"}, {"frequency_cm-1": 345, "symmetry": "B1 (∥ a)", "relative_intensity": 16, "raman_active": true, "kinetic_energy": "O 65%, Ni 34%"}, {"frequency_cm-1": 369, "symmetry": "A1 (∥ c)", "relative_intensity": 0, "raman_active": true, "kinetic_energy": "O 97%", "motion": "stretches Ni–O"}, {"frequency_cm-1": 386, "symmetry": "A1 (∥ c)", "relative_intensity": 1, "raman_active": true, "kinetic_energy": "O 98%", "motion": "stretches Ni–O"}, {"frequency_cm-1": 397, "symmetry": "B1 (∥ a)", "relative_intensity": 2, "raman_active": true, "kinetic_energy": "Ni 63%, O 34%"}, {"frequency_cm-1": 397, "symmetry": "B2 (∥ b)", "relative_intensity": 5, "raman_active": true, "kinetic_energy": "Ni 65%, O 34%"}, {"frequency_cm-1": 435, "symmetry": "A1 (∥ c)", "relative_intensity": 0, "raman_active": true, "kinetic_energy": "O 99%", "motion": "stretches Ni–O"}, {"frequency_cm-1": 477, "symmetry": "A1 (∥ c)", "relative_intensity": 2, "raman_active": true, "kinetic_energy": "O 100%"}, {"frequency_cm-1": 486, "symmetry": "A1 (∥ c)", "relative_intensity": 6, "raman_active": true, "kinetic_energy": "O 98%"}, {"frequency_cm-1": 569, "symmetry": "A2", "relative_intensity": null, "raman_active": true, "kinetic_energy": "O 100%", "motion": "stretches Ni–O"}, {"frequency_cm-1": 575, "symmetry": "A1 (∥ c)", "relative_intensity": 0, "raman_active": true, "kinetic_energy": "O 100%", "motion": "stretches Ni–O"}, {"frequency_cm-1": 672, "symmetry": "B2 (∥ b)", "relative_intensity": 26, "raman_active": true, "kinetic_energy": "O 83%, Ni 17%", "motion": "stretches Ni–O"}, {"frequency_cm-1": 675, "symmetry": "B1 (∥ a)", "relative_intensity": 22, "raman_active": true, "kinetic_energy": "O 83%, Ni 17%", "motion": "stretches Ni–O"}]}, "ground_state": {"method": "r²SCAN+U", "program": "dft", "energy_above_hull_meV_per_atom": 0, "magnetic_order": "ferromagnetic", "kind_of_order_is_decided_in_this_method": false}, "notes_on_the_results": {"notes": ["HSE06 gave no electronic permittivity. The response to a field didn't converge with the k-points of our usual mesh, and no finer one was run. So PBEsol stood in for HSE06, with a U of 6.2 eV on Ni. In our tests PBEsol+U's value was 8 to 34% above HSE06's in seven magnets, and 81% in one with a narrow gap, so it doesn't compare well with another crystal's in HSE06.", "The Born charges, as means over directions and each element's atoms, are 2.50 for Sr, 4.17 for La, 2.26 for Ni and −2.44 for O. A line's dipole needn't follow from the mean Born charges, since their principal values run from 3.33 to 4.93 for La and from −3.53 to −1.68 for O.", "The lowest vibration at Γ, at 24i cm⁻¹, is too near zero to tell whether the crystal would distort.", "The remaining notes are on the crystal's structure and ground state.", "The magnetic order is undecided, since the lowest states are too close to rank with confidence."]}, "run_times": {"this_property": ["r²SCAN+U finite-difference Γ-point phonons with their ground state, 2 runs (14 atoms, spin-polarised): 14 min (200 k-points) and 64 min (864 k-points) on 16 vCPUs (Intel Xeon).", "r²SCAN+U single point with Berry-phase polarisation, 37 runs (14 atoms, 7×7×7 k-mesh, spin-polarised): 13 s to 1.9 min each on 16 vCPUs, summing to 22 min.", "HSE06 single point (14 atoms, 48 k-points, spin-polarised): 5.9 min on 16 vCPUs (Intel Xeon).", "HSE06 DFPT permittivity and Born charges with their ground state (14 atoms, 48 k-points, spin-polarised): 58 min on 32 vCPUs (Intel Xeon).", "PBEsol+U single point, 5 runs (14 atoms, spin-polarised): from 13 s (75 k-points) to 58 s (200 k-points) on 4 vCPUs, summing to 1.9 min.", "PBEsol+U search for the lowest filling of the orbitals, 2 runs (14 atoms, 3×3×3 k-mesh, spin-polarised, light settings): 16 to 42 s each on 4 vCPUs.", "PBEsol+U single point with band energies, 2 runs (14 atoms, 200 k-points, spin-polarised): 14 s (bands at 49 k-points) and 20 s (bands at 134 k-points) on 16 vCPUs (AMD EPYC).", "PBEsol+U single point with band energies (14 atoms, 200 k-points, bands at 15 k-points, spin-polarised): 57 s on 4 vCPUs (Intel Xeon).", "PBEsol+U DFPT permittivity and Born charges with their ground state (14 atoms, 200 k-points, 720-point k-mesh for the density and further k-points of its own for the field's response, spin-polarised): 5.1 min on 32 vCPUs (Intel Xeon).", "Together these used 62 vCPU-hours."]}}